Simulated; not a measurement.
{"formula": "La4Co2Ag5", "space_group": "P2/m", "property": "orbital make-up of the electronic states", "method": {"name": "r²SCAN, with Löwdin's projections of the states", "program": "our DFT code", "known_error": "In our tests on 61 crystals, our DFT code and VASP agreed within 0.05 eV on a centre and 1 point on a share nine times in ten, but another choice of orbitals often changes a share by 10 to 60% of itself, and typically moves a centre by 0.1 eV, or by 0.3 for an early metal's d and 0.7 for a metal's p."}, "notes": ["Our DFT code projects the states on free atoms' orbitals, made orthogonal by Löwdin's method, and our own script averages over energy, so counts and shares are approximate.", "A shell's centre is the mean energy of the middle 80% of its filled states, over all its element's atoms, and its marks are the means around their 10% and 90% points. Its count includes its share of the bonds, so a formally empty shell has one too.", "Energies are from the Fermi level, and states are counted down to −12 eV, or −17 for La 5d. A shell may have gaps between its marks, so its centre is a mean and needn't be a level. Weight in a distant band can pull a mark far out, and the centre too.", "Densities of states are of both spins, and are converged to about 5%, except beside narrow peaks and in dips. Those at the Fermi level are averaged over about 0.1 eV, so beside a steep edge they take in its tail.", "The rest of the states lies in shells that aren't named, such as most elements' outer s, or in no orbital, as between the atoms. Most metals' empty p shells aren't projected on, so their neighbours' counts and shares take in part of that weight.", "The d shell of La is wide enough to take in part of the neighbours' states, so its weight in the filled states and at the Fermi level can be too high.", "The f shell of La is empty in the free atom, so its count is mixed in from other states, and its weight in the filled states and at the Fermi level depends much on the projection.", "The remaining notes are on the crystal's structure and ground state.", "r²SCAN puts the magnetic metals Cr, Fe and Co too low in energy beside many of their compounds, so one that has been made can seem unstable, most of all where that element is among its competing phases.", "r²SCAN can give a metal moments that are too large, or that the real one lacks, and can choose the wrong order."], "caution": "The crystal's structure or ground state is in some doubt; see the notes after the results.", "structure": {"cell": {"a": 7.448, "b": 4.067, "c": 8.718, "beta": 93.34}, "sites": [["La", "2m", 0.2668, 0, 0.592], ["La", "2m", 0.2989, 0, 0.1527], ["Co", "2n", 0.4376, 0.5, 0.3784], ["Ag", "1b", 0, 0.5, 0], ["Ag", "2n", 0.0596, 0.5, 0.3382], ["Ag", "2n", 0.3488, 0.5, 0.8712]], "relaxed_in": "r²SCAN", "starting_structure": "a calculated one from the Alexandria database"}, "values": {"filled_shells": {"La 5d": {"electrons_per_atom": 2.3, "centre_eV": -2.01, "lower_mark_eV": -5.0, "upper_mark_eV": -0.3}, "La 4f": {"electrons_per_atom": 0.2, "centre_eV": -1.74, "lower_mark_eV": -5.1, "upper_mark_eV": -0.2}, "Co 3d": {"electrons_per_atom": 7.9, "centre_eV": -1.83, "lower_mark_eV": -3.1, "upper_mark_eV": -0.7}, "Ag 4d": {"electrons_per_atom": 9.8, "centre_eV": -5.15, "lower_mark_eV": -5.7, "upper_mark_eV": -4.5}}, "states_at_the_fermi_level_per_eV_per_atom": 0.71, "mean_states_per_eV_per_atom_in_ranges_from_the_fermi_level": {"−1.5 to 0 eV": 0.78, "−0.3 to 0 eV": 0.63, "0 to 0.3 eV": 0.72, "0 to 1.5 eV": 0.96}, "shares_at_the_fermi_level_percent": {"La 5d": 49, "Co 3d": 21, "La 4f": 5, "Ag 4d": 2, "the rest": 22}, "states_at_the_fermi_level_per_eV_per_atom_of_its_element": {"La 5d": 0.97, "La 4f": 0.099, "Co 3d": 0.82, "Ag 4d": 0.038}}, "ground_state": {"method": "r²SCAN", "program": "our DFT code", "energy_above_hull_meV_per_atom": 97, "magnetic_order": "ferromagnetic", "kind_of_order_is_decided_in_this_method": false}, "notes_on_the_results": {"notes": ["Within 1.5 eV of the Fermi level the density of states, per eV and atom and averaged over about 0.1 eV, is highest (1.22) at −1.10 eV. It stays above half of that from −2.33 to −0.93 eV, which reaches beyond those 1.5 eV. Within 1.5 eV of the Fermi level it is lowest (0.43) at −0.80 eV.", "The remaining notes are on the crystal's structure and ground state.", "The magnetic order is undecided, since the lowest states are too close to rank with confidence."]}, "run_times": {"this_property": ["Our DFT code, r²SCAN single point with density of states (11 atoms, 180 k-points, 1,152-point k-mesh for the density of states, spin-polarised): 3.5 min on 16 vCPUs (Intel Xeon)."]}}